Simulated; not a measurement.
{"formula": "GeO2", "space_group": "P4_2/mnm", "property": "point defect", "of": {"defect": "O vacancy"}, "method": {"name": "r²SCAN supercell at one k-point, searched from several starting structures in PBEsol, corrected for its size, and set against HSE06's band edges, with the energies of the states that are stable or nearly so from a larger supercell of 234 atoms", "program": "VASP 6.6.1, with our DFT code for the band edges and the permittivity, and pydefect 0.10.1 for the correction", "known_error": "Seven anion vacancies' levels were 0.6 eV from measured ones on average; formation energies were 0.5 eV off for Schottky and Frenkel pairs, nearly all in halides, and a like calculation of neutral oxygen vacancies was 0.8 eV off; those tests had no larger supercell."}, "notes": ["Charges from +2 to 0 were calculated, in a supercell of 96 atoms whose images lie 10.5 Å apart. There, at one mean-value k-point, away from Γ, VASP relaxed seven defect structures with PBEsol, and then, with r²SCAN, the best at each charge that the defect held. A relaxation stops, often at its first step in the second functional, once it is predicted to gain under 4 meV more in the first or 8 meV in the second, and that gain is counted. One that runs out of steps may have up to 50 meV left. The size correction (after Kumagai and Oba) uses a static permittivity of 10.4 to 14.1 by axis.", "The remaining notes are on the crystal's structure and ground state.", "The gap in r²SCAN is typically 20 to 30% too narrow, by our tests."], "caution": "Some of these results are doubtful; see the notes after them.", "values": {"host_band_gap_eV": 3.73, "stable_charges": [2, 0], "further_charges_may_be_stable": true, "transition_levels": [{"charges": "+2/0", "above_valence_band_eV": 2.47, "below_conduction_band_eV": 1.26}], "formation_energy_with_fermi_level_at_valence_band_top_eV": {"+2": -2.64, "+1": -0.13, "0": 2.31}, "formation_energy_with_fermi_level_in_mid_gap_eV": 1.09, "growth_for_these_energies": {"favours_the_defect": "most", "chemical_potentials_from_elements_at_0_K_eV": {"O": -2.73}, "in_equilibrium_with": ["elemental Ge"]}, "opposite_growth": {"chemical_potentials_from_elements_at_0_K_eV": {"O": -1.1}, "in_equilibrium_with": ["O₂ gas at 1000 K and 1 bar"], "adds_to_formation_energy_eV": 1.63}, "capture_of_a_carrier": {"charge_before": 0, "captures": "hole", "zero_phonon_line_eV": 2.44, "relaxation_energy_eV": 1.18, "mean_phonon_energy_meV": 62, "huang_rhys_factor": 19.2, "classical_barrier_to_nonradiative_capture_eV": 0.33, "emission_peak_if_radiative_eV": 1.25, "emission_width_at_300_K_eV": 0.7}}, "structure": {"cell": {"a": 4.411, "c": 2.87}, "sites": [["Ge", "2a", 0, 0, 0], ["O", "4f", 0.306, 0.306, 0]], "relaxed_in": "r²SCAN", "starting_structure": "a measured one from the Crystallography Open Database"}, "ground_state": {"method": "r²SCAN", "program": "our DFT code", "energy_above_hull_meV_per_atom": 0, "magnetic_order": "none"}, "notes_on_the_results": {"notes": ["Aligned by the mean electrostatic potential, HSE06's valence-band top lies 0.93 eV below r²SCAN's, and its conduction-band bottom 0.32 eV above r²SCAN's, whose gap is 2.48 eV with the supercell's settings. Unless it is said below, a deep level stays put while those edges move, so its depth changes by that edge's shift.", "With r²SCAN, VASP also relaxed the states that are stable or nearly so in a larger supercell, of 234 atoms whose images lie 13.5 Å apart, and corrected them likewise. That changed their energies by −0.09 eV at +2, −0.06 eV at +1 and −0.07 eV at 0. The results include those changes, while the structures, the relaxation that follows a capture and any other state's energy are the first cell's. Counting from the valence-band top, the first cell alone gave (+2/0) at 2.46 eV.", "The level (+2/0) takes more than one electron at once, but there the charge +1 lies 0.04 eV higher, so near that a negative U isn't shown.", "At a charge of +2, its 3 nearest Ge (at first 1.88 to 1.91 Å away) move about 0.25 Å outwards. At a charge of 0, its 3 nearest Ge (at first 1.88 to 1.91 Å away) move by up to 0.1 Å outwards and 0.1 Å inwards.", "At a charge of 0 the defect can capture a hole from the valence-band top, which frees 2.44 eV. The atoms then move, by 2.4 amu^½ Å in mass-weighted distance, and give 1.18 eV to phonons, so the emission peaks at 1.25 eV. Of that relaxation, 0.35 eV is the correction for the cell's size, mostly for the ions' polarisation beyond it. The motion and its forces are only those within the cell. By the forces that set off that motion, the phonons' mean energy is 62 meV, and so the Huang–Rhys factor is 19. That makes the band 0.64 eV wide at half its height in the cold, and 0.70 eV at 300 K. The two states' parabolas cross 0.33 eV up, which is the classical barrier to capture without light. Any error in HSE06's gap passes into these energies. This capture is at the level (+1/0), 2.44 eV above the valence-band top and 1.30 eV below the conduction-band bottom. That isn't among the levels above, since the state at a charge of +1 misses being stable by 0.04 eV where it comes nearest. In that state, with one unpaired electron and 46% of the atoms' spin on two Ge and one O, its 3 nearest Ge (at first 1.88 to 1.91 Å away) move about 0.1 Å outwards. Stiff modes rule the phonons' mean energy, so the Huang–Rhys factor is a lower bound. In our tests in GaN, this method's emission peaks were 0.15 to 0.9 eV too low.", "No run was made at a negative charge, since the search stops where PBEsol shows no level of the defect's own for more electrons, so such a state isn't ruled out.", "O₂ is taken as no richer than at 1000 K and 1 bar, and all else is at 0 K. With the Fermi level less than 1.32 eV above the valence-band top its energy is below zero, so it would form until it had pushed the Fermi level back.", "HSE06 often makes so wide a gap too narrow, by a few tenths of an eV or, in the widest, by over 2 eV, so levels may lie further from one edge or both than is given, and one just inside the true gap may be missed. The edges' error also passes into the formation energies of charged states, and of those with a shallow or localised carrier."]}, "run_times": {"this_property": ["Our DFT code, r²SCAN single point (6 atoms, 160 k-points): 4 s on 4 vCPUs (AMD EPYC).", "Our DFT code, HSE06 single point (6 atoms, 200 k-points): 10 s on 16 vCPUs (AMD EPYC).", "Our DFT code, r²SCAN single point with band energies (6 atoms, 490 k-points, bands at 4 k-points): 6 s on 4 vCPUs (AMD EPYC).", "Our DFT code, r²SCAN DFPT Γ-point phonons, permittivity and Born charges with their ground state (6 atoms, 250 k-points, 250-point k-mesh for the density and further k-points of its own for the field's response): 24 s on 4 vCPUs (AMD EPYC).", "pydefect, finite-size charge corrections, 10 runs: 2 to 3 s each on 4 vCPUs, summing to 23 s.", "Its runs, timed or not, include those on the perfect crystal, and any on an element, but not those behind its hull of competing phases."]}}